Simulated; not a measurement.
{"formula": "MnRh4Sn2", "space_group": "R-3m", "property": "magnetocrystalline anisotropy and orbital moments", "method": {"name": "r²SCAN with spin–orbit coupling, in the projected form, by second variation, summed by tetrahedra", "program": "dft", "known_error": "On 20 ferromagnetic metals in our tests, given their measured structures and orders, it had the measured easy direction for 16 and the anisotropy constant within a factor of two for 10, but another order can reverse its sign. r²SCAN has no unique form for spins that can tilt. On 60 random magnets with small cells, in the DFT code but with smearing, older PAW data and coarser k-meshes, the spin–orbit part in its multicollinear form, which we trust less, differed from the projected form's by a median of 21%, and had the other sign for 6. In the projected form, second variation came within 10% of self-consistent runs for 56 of the 58 of those that had both."}, "notes": ["The anisotropy is for 0 K, and includes the dipolar energy. We haven't tested the orbital moments against measurements.", "An element's sites are numbered as they come in the structure.", "The remaining notes are on the crystal's structure and ground state.", "r²SCAN can give a metal moments that are too large, or that the real one lacks, and can choose the wrong order."], "structure": {"cell": {"a": 4.343, "c": 21.352}, "sites": [["Mn", "3a", 0, 0, 0], ["Rh", "6c", 0, 0, 0.1239], ["Rh", "6c", 0, 0, 0.3738], ["Sn", "6c", 0, 0, 0.2466]], "relaxed_in": "r²SCAN", "starting_structure": "a calculated one from the Alexandria database"}, "values": {"anisotropy_constant_MJ_per_m3": 0.26, "anisotropy_energy_meV_per_magnetic_atom": 0.19, "easy_axis": "c", "direction_is_clear_of_the_k_point_error": true, "orbital_moments_μB": {"spins along c": {"Mn": 0.022, "Rh1": 0.008, "Rh2": 0.003}, "spins along a": {"Mn": 0.023, "Rh1": 0.004, "Rh2": 0.011}}}, "ground_state": {"method": "r²SCAN", "program": "dft", "energy_above_hull_meV_per_atom": 71, "magnetic_order": "antiferromagnetic"}, "notes_on_the_results": {"notes": ["In the calculated order, spins are parallel out to 7.52 Å, and opposed in all of the Mn–Mn pairs at 7.55 Å and in none at 8.69 Å. The real crystal's pattern can be another.", "Spin–orbit coupling is added to the collinear state by second variation. In r²SCAN the spin moments within atomic spheres are Mn ±3.93, Rh1 ±0.12, Rh2 ±0.29 μB.", "The easy axis is c. Spins at right angles to it, along a, cost 0.192 meV per magnetic atom more, so K = 0.265 MJ/m³, to within about 0.040 from the k-points and how they are summed.", "In meV per magnetic atom, the energy along a less that along c is made of +0.301 from spin–orbit coupling in second variation with smearing, +0.008 from removing the smearing and −0.117 from the dipolar fields between the atoms (without a sample's shape). Half the change in each element's spin–orbit energy is Mn −0.010, Rh +0.319, Sn −0.010. That splits what two elements cause together equally between them, and would add up to the first part if second order were exact.", "Orbital moments are means over a site's atoms, projected on orthogonalised (Löwdin) atomic orbitals, in second variation, and positive where parallel to the atom's spin.", "The dipolar part is summed over the spin density of the run without spin–orbit coupling. It leaves out each atom's field on itself, taking an atom to be all the points that lie nearest to it.", "In its projected form, r²SCAN sees the spin density only along the direction that is being tested, so a tilt of the spins away from that direction has no exchange field.", "The finest k-mesh has 1,568 points. The directions' energies are summed on it by tetrahedra, which have no smearing but converge more slowly with the k-mesh. The density, the spin and orbital moments and the elements' shares have a Gaussian smearing of 0.1 eV. The PAW data and the cutoff, of 528 eV, are the defaults of the DFT code."]}, "run_times": {"this_property": ["r²SCAN single point (14 atoms, 196 k-points, spin-polarised): 37 s on 4 vCPUs (Intel Xeon).", "NumPy and SciPy, dipolar sum over the spin density: 10 s on 4 vCPUs (Intel Xeon).", "r²SCAN single point with force-theorem magnetic anisotropy, continued from the converged state, 2 runs (14 atoms, 196 k-points, spin-polarised): 2.2 min and 8.4 min (1,568-point k-mesh for the non-self-consistent bands) on 4 vCPUs (Intel Xeon).", "Together these used 46 vCPU-minutes."]}}